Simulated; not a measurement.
{"formula": "BaMnP", "space_group": "P4/nmm", "property": "relaxed structure and formation energy", "method": {"name": "r²SCAN+rVV10", "program": "dft", "known_error": "On layered crystals in our tests, it missed measured formation enthalpies by 0.08 eV per atom and volumes by 1.9% on average. Its competing phases and elements may have used any of our builds. Put on one zero, their energies agreed within 0.13 meV per atom in nine of ten, but about one magnetic run in fifty ended in another state."}, "notes": ["A learned potential took the relaxation's first steps, and DFT finished it. No distortion of lower symmetry was looked for, except any that an order of spins or orbitals brings, so the crystal may be unstable against one.", "The hull is built from a list of measured and predicted phases of these elements, in the same method. Most of those were relaxed by a learned potential and then loosely by DFT, which in a few left the potential's cell as it was.", "In our tests the cohesive energies of 22 transition metals missed by 0.4 eV per atom on average, and a compound carries its elements' errors in proportion.", "The states at the Fermi level are averaged over about 0.1 eV.", "Our list of phases has no other structure of this formula, so none was compared.", "r²SCAN+rVV10 can give a metal moments that are too large, or that the real one lacks, and can choose the wrong order.", "r²SCAN's large moments on Mn made several metals' volumes over 5% too large in our tests."], "structure": {"origin_choice": 2, "cell": {"a": 4.055, "c": 10.001}, "sites": [["Ba", "2c", 0.25, 0.25, 0.299], ["Mn", "2a", 0.75, 0.25, 0], ["P", "2c", 0.25, 0.25, 0.8627]], "relaxed_in": "r²SCAN+rVV10", "before_relaxation": {"source": "a calculated one from the Alexandria database", "space_group": "P4/nmm", "origin_choice": 2, "cell": {"a": 3.843, "c": 10.299}, "sites": [["Ba", "2c", 0.25, 0.25, 0.2906], ["Mn", "2a", 0.75, 0.25, 0], ["P", "2c", 0.25, 0.25, 0.8751]]}}, "values": {"formation_energy_eV_per_atom": -0.925, "energy_above_hull_meV_per_atom": 41, "cohesive_energy_eV_per_atom": 4.0, "band_gap_eV": 0.0, "states_at_fermi_level_per_eV_per_atom": 0.32, "unenhanced_sommerfeld_coefficient_mJ_per_K2_per_mol_of_atoms": 0.76, "density_g_per_cm3": 4.51, "volume_Å3_per_atom": 27.41, "magnetic_order": "antiferromagnetic", "kind_of_order_is_decided_in_this_method": true, "net_moment_μB_per_formula_unit": 0.0, "dimensions_of_bonding": 2, "is_polar": false, "nearest_neighbours_Å": {"Mn–P": 2.45, "Ba–P": 3.29}, "neighbours": {"Ba": "4 P at 3.29 Å [BaP₄, all to one side, with angles of 76 and 121°]", "Mn": "4 P at 2.45 Å and 4 Mn at 2.87 Å [MnP₄ tetrahedron]", "P": "4 Mn at 2.45 Å and 4 Ba at 3.29 Å [PMn₄Ba₄ square antiprism]"}, "shortest_distances_of_other_pairs_Å": {"Ba–Mn": 3.61}, "lowest_mixture_of_other_formulas": [{"formula": "Ba3P2", "space_group": "I-42d", "share_of_atoms": 0.417, "formation_energy_eV_per_atom": -1.259, "structure_is_from": "the Materials Project"}, {"formula": "BaMn2P2", "space_group": "I4/mmm", "share_of_atoms": 0.417, "formation_energy_eV_per_atom": -1.059, "structure_is_from": "the Materials Project"}, {"formula": "Mn", "share_of_atoms": 0.167}], "energy_above_that_mixture_meV_per_atom": 41}, "notes_on_the_results": {"notes": ["Through its 4 P, Ba shares edges with 4 Ba and 4 Mn, and corners with 4 Ba (Ba–P–Ba 121°) and 8 Mn. Through its 4 P, Mn shares edges with 4 Ba and 4 Mn, and corners with 8 Ba and 4 Mn (Mn–P–Mn 112°).", "The strongest bonds, judged by their lengths, form layers, and the shortest contact between those is Ba–Ba at 4.94 Å.", "The formation energy is relative to bcc Ba, antiferromagnetic δ-Mn (lower in r²SCAN+rVV10 than its usual form) and black P (measured enthalpies usually start from red P or else from white P, which lies higher)."]}, "run_times": {"relaxation_and_ground_state": ["The learned potential PET-OMat, first guess at the structure, which DFT may not use (6 atoms): 17 s on 4 vCPUs (AMD EPYC).", "r²SCAN+rVV10 single point, 18 runs: from 7 s (6 atoms, 256 k-points, light settings) to 20 s (12 atoms, 128 k-points, spin-polarised, light settings) on 4 vCPUs (AMD EPYC), summing to 4.2 min.", "r²SCAN+rVV10 single point, 12 runs (spin-polarised, light settings): from 7 s (12 atoms, 128 k-points) to 32 s (24 atoms, 100 k-points) on 16 vCPUs (AMD EPYC), summing to 2.8 min.", "r²SCAN+rVV10 relaxation, 9 runs (spin-polarised): from 12 s (6 atoms, 256 k-points, 2 steps) to 98 s (24 atoms, 80 k-points, 9 steps) on 16 vCPUs (AMD EPYC), summing to 4.0 min.", "r²SCAN+rVV10 single point with band energies (6 atoms, 576 k-points, bands at 148 k-points, spin-polarised): 22 s on 16 vCPUs (AMD EPYC).", "Together these used 2.2 vCPU-hours."]}}